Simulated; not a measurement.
{"property": "hyperfine couplings of a paramagnetic defect, as ESR and ENDOR would see them", "host": "wurtzite GaN", "formula": "GaN", "defect": "Be on a site of Ga next to Li on a site of Ga", "symbol": "Be_Ga–Li_Ga", "charge": -2, "spin_S": "1/2", "method": "Every coupling is calculated by DFT, and not measured, in the plane-wave PAW program VASP 6.6.1 (a patched build), with the tensors as in Szász, Hornos, Marsman and Gali (Phys. Rev. B 88, 075202). Each is under its method's name: the screened hybrid HSE06; DD-PBE0, an unscreened hybrid with a share of 1/ε∞ = 0.184 of exact exchange (with ε∞ from r²SCAN in our DFT code); the meta-GGA r²SCAN; or the GGA PBEsol. With less exact exchange a trapped carrier tends to spread further. The cell has 156 sites, on r²SCAN's lattice from our DFT code, with the Γ point alone, a cutoff of 435 eV and the PAW files Be_sv, Ga_d_GW, Li_sv_GW and N. The starting structure and the spin came from an earlier search over sites, shapes and spins, in r²SCAN and HSE06 in our DFT code. HSE06 relaxed it at that spin, aiming at forces under 0.05 eV/Å. Each method was then made self-consistent at that one structure and spin, from HSE06's orbitals. To show the one k-point's error, which is probably smaller in the hybrids, PBEsol was also run on a 2×2×2 Monkhorst–Pack mesh. The contact term includes VASP's perturbative term for the core's polarisation at N, which VASP finds with a GGA's potential in every method. It leaves out the frozen core's polarisation at Ga. The calculation is scalar-relativistic, with no spin–orbit coupling, and so has no g shift and no orbital term. It has no vibrations either. Nuclear spins, moments and abundances are from EasySpin's table, after Stone (IAEA INDC(NDS)-0658 and 0650).", "lab_check": "For nuclei other than transition-metal guests' own, the method passed its check against 73 measured couplings of 45 centres: HSE06's median error in a coupling's size was 7%, with 65 within 30%. DD-PBE0's was 7%, r²SCAN's 10% and PBEsol's 19%. HSE06's median error in 16 measured quadrupole couplings' sizes was 8%, and 58 of 71 centres had the point group of their source's model. Signs weren't checked, and many of the measured values were read from abstracts or from others' tables. Another 8 measured centres have no finished calculation.", "known_error": "In tests in HSE06 on a few centres, the largest coupling of the atom with the most spin changed by up to 7% in a cell twice as large (5 centres, in SiC, AlN, Si₃N₄ and HfO₂), by up to 3% with a higher cutoff and finer grids (9 centres), and by under 1% when relaxed further (10). In the first two of those tests, weaker couplings changed by up to 11% and 6%. All of those were at the Γ point. For five more centres in smaller cells of InGaZnO₄, In₂O₃ and ZnO, three of them at a mean-value point, the higher cutoff and finer grids changed none by over 4%. In narrower gaps the spin reaches further, and the errors are larger: for Se⁺ in Si, in PBEsol, 512 sites on a mesh changed the nearest Si's coupling by about 20%, and a weaker one by over a factor of two. Each PAW file was tested on a few small radicals or free ions, against all-electron X2C in PySCF in the same functional, with the coupling's operator by our own code. Each isotope below has VASP's error in a for the worst test with s-like spin, and for the worst with pure p or d spin, whose a comes from polarisation alone, where there was such a test. Those errors are percentages of the all-electron HSE06 value, and a positive one lies on the side away from zero. With p or d spin, much of r²SCAN's and PBEsol's difference from HSE06 in a is this error in the core's treatment, so b and the atoms' spins compare the functionals more fairly. The field gradients weren't tested in that way. Quadrupole couplings of B, Zn, Ga, Ge and In may be somewhat off. Searching 61 defects again, with three times the random moves, found a lower state at 7 of their 183 stable charges (4%).", "definitions": "Couplings are for H = S·A·I, with the state's whole spin S, and include the sign of the isotope's magnetic moment. The isotropic part a is the contact term. The axial part b is half of the dipolar principal value of largest size, so an axial tensor has a + 2b along its axis and a − b across it. At g = 2, 28.0 MHz splits a line by 1 mT. Vzz is the electric field gradient's principal value of largest size, and η is |Vxx − Vyy|/|Vzz|. In the methods other than HSE06, b and Vzz are from the principal values whose axes lie nearest to HSE06's. An atom's spin is the net spin, in electrons, of all the space that is nearer to it than to any other atom, so a vacancy's is shared among its neighbours. The parts by angular momentum are those within its PAW sphere, which misses much of a diffuse orbital and can take in some of a neighbour's. Places are in Å from the defect's middle. They and the axes are in the Cartesian frame of the primitive cell below. A small v is a vacancy.", "notes": ["The quadrupole coupling of Be may be somewhat too large, through its PAW file.", "The quadrupole coupling of Li may be somewhat too large. ", "In r²SCAN the a of Be is a little rough. "], "structure_in_HSE06": {"in_words": "One Be lies on a 4-fold site of Ga, with 4 N at 1.78 to 1.83 Å. One Li lies on a 4-fold site of Ga, with 4 N at 1.96 to 2.42 Å. Those two atoms are 3.36 Å apart.", "atoms_as_element_x_y_z_spin": ["Be -0.86 -1.44 -0.01 -0.01", "Li 0.86 1.44 0.01 0.03", "N -1.08 0.18 -0.71 0.82", "N 0.62 -2.25 -0.64 0.00", "N -0.87 -1.39 1.80 0.00", "N -2.37 -2.25 -0.64 0.06", "N 2.38 0.42 -0.70 0.01", "N 0.72 1.38 1.98 0.01", "N 0.72 3.29 -0.70 0.01"]}, "spin_on_all_atoms_by_element": {"HSE06": {"Be": -0.01, "Ga": 0.0, "Li": 0.03, "N": 0.98}, "DD-PBE0": {"Be": -0.01, "Ga": 0.0, "Li": 0.03, "N": 0.98}, "r²SCAN": {"Be": -0.01, "Ga": -0.01, "Li": 0.02, "N": 0.99}, "PBEsol": {"Be": 0.0, "Ga": 0.01, "Li": 0.02, "N": 0.97}, "PBEsol on the mesh": {"Be": 0.0, "Ga": 0.01, "Li": 0.02, "N": 0.97}}, "isotopes": {"⁹Be": {"I": "3/2", "γ/2π_MHz/T": -5.983, "Q_barn": 0.0529, "natural_abundance_percent": 100.0, "tests_on_radicals": {"with s-like spin": {"all_electron_a_in_HSE06_MHz": -180, "VASP's_error_percent": {"HSE06": 0, "r²SCAN": -8, "PBEsol": 1}}, "VASP's_error_in_b_in_HSE06_percent": -4}}, "⁷Li": {"I": "3/2", "γ/2π_MHz/T": 16.548, "Q_barn": -0.04, "natural_abundance_percent": 92.41, "tests_on_radicals": {"with s-like spin": {"all_electron_a_in_HSE06_MHz": 385, "VASP's_error_percent": {"HSE06": -5, "r²SCAN": -7, "PBEsol": -4}}}}, "⁶⁹Ga": {"I": "3/2", "γ/2π_MHz/T": 10.248, "Q_barn": 0.171, "natural_abundance_percent": 60.108, "tests_on_radicals": {"with s-like spin": {"all_electron_a_in_HSE06_MHz": 1783, "VASP's_error_percent": {"HSE06": -1, "r²SCAN": -3, "PBEsol": 0}}, "with pure p spin": {"all_electron_a_in_HSE06_MHz": -310, "VASP's_error_percent": {"HSE06": 22, "r²SCAN": 31, "PBEsol": 5}}, "VASP's_error_in_b_in_HSE06_percent": -2}}, "¹⁴N": {"I": "1", "γ/2π_MHz/T": 3.078, "Q_barn": 0.02044, "natural_abundance_percent": 99.632, "tests_on_radicals": {"with s-like spin": {"all_electron_a_in_HSE06_MHz": 127, "VASP's_error_percent": {"HSE06": 2, "r²SCAN": 13, "PBEsol": 5}}, "with pure p spin": {"all_electron_a_in_HSE06_MHz": 26.2, "VASP's_error_percent": {"HSE06": 6, "r²SCAN": 67, "PBEsol": 22}}, "VASP's_error_in_b_in_HSE06_percent": 3}}}, "about_the_shells": "No symmetry was imposed on the runs. The approximate point group has those of the crystal's operations that keep the nearby atoms within 0.07 Å (0.2 Å in a flexible network, if its bonds match), and the main spins and their couplings within 15%, in HSE06 or on a mesh if one was run. Spins and tensors are averaged over it, since the supercell and its k-point often have less symmetry than the defect. Where they split like nuclei by more than that, the group found is too low. A shell is the nuclei of one element that lie about as far from the defect's middle and whose principal values match within about 5% of the largest, by symmetry or by chance. Its values are their mean, and its place, neighbours and axis are those of one of them. Only the defect's own atoms, those with the most spin and the most strongly coupled are given, and none that lies nearly as close to the defect's image in the next cell. The values are for one frozen structure, whose spin can be gathered on fewer atoms than ESR finds. A real centre that hops or tunnels between like distortions shows their average, and one on another of the host's sites may differ.", "approximate_point_group": "C1", "shells": [{"nucleus": "⁹Be", "count": 1, "role": "the defect's own", "place_Å": "-0.86 -1.44 -0.01", "from_the_nearest_atom_with_the_most_spin_Å": 1.78, "neighbours": "4 N at 1.78 to 1.83 Å", "spin_on_each_atom": {"HSE06": -0.005, "DD-PBE0": -0.005, "r²SCAN": -0.007, "PBEsol": -0.002, "PBEsol on the mesh": -0.002}, "spin_in_its_sphere_in_HSE06": {"s": -0.003, "p": -0.007}, "isotropic_a_MHz": {"HSE06": 4.32, "DD-PBE0": 4.15, "r²SCAN": 4.79, "PBEsol": 3.28, "PBEsol on the mesh": 3.27}, "axial_b_MHz": {"HSE06": -1.15, "DD-PBE0": -1.11, "r²SCAN": -1.05, "PBEsol": -0.86, "PBEsol on the mesh": -0.87}, "principal_values_in_HSE06_MHz": [5.72, 5.2, 2.03], "axis_of_b_in_HSE06": "-0.18 0.89 -0.42", "quadrupole_coupling_eQVzz/h_MHz": {"HSE06": 0.23, "DD-PBE0": 0.23, "r²SCAN": 0.22, "PBEsol": 0.23, "PBEsol on the mesh": 0.23}}, {"nucleus": "⁷Li", "count": 1, "role": "the defect's own", "place_Å": "0.86 1.44 0.01", "from_the_nearest_atom_with_the_most_spin_Å": 2.42, "neighbours": "3 N at 1.96 to 1.98 Å", "spin_on_each_atom": {"HSE06": 0.027, "DD-PBE0": 0.026, "r²SCAN": 0.024, "PBEsol": 0.023, "PBEsol on the mesh": 0.024}, "spin_in_its_sphere_in_HSE06": {"p": 0.002}, "isotropic_a_MHz": {"HSE06": -2.7, "DD-PBE0": -3.34, "PBEsol": -4.51, "PBEsol on the mesh": -4.78}, "axial_b_MHz": {"HSE06": 2.81, "DD-PBE0": 2.73, "r²SCAN": 2.61, "PBEsol": 2.18, "PBEsol on the mesh": 2.23}, "principal_values_in_HSE06_MHz": [-5.53, -5.49, 2.92], "axis_of_b_in_HSE06": "0.80 0.51 0.31", "quadrupole_coupling_eQVzz/h_MHz": {"HSE06": -0.36, "DD-PBE0": -0.36, "r²SCAN": -0.37, "PBEsol": -0.32, "PBEsol on the mesh": -0.32}, "η_in_HSE06": 0.05}, {"nucleus": "⁶⁹Ga", "count": 1, "place_Å": "-2.46 1.36 -0.02", "from_the_nearest_atom_with_the_most_spin_Å": 1.94, "neighbours": "4 N at 1.94 to 1.95 Å", "spin_on_each_atom": {"HSE06": -0.005, "DD-PBE0": -0.004, "r²SCAN": -0.006, "PBEsol": -0.002, "PBEsol on the mesh": -0.002}, "spin_in_its_sphere_in_HSE06": {"s": -0.006, "p": -0.011, "d": 0.01}, "isotropic_a_MHz": {"HSE06": -112, "DD-PBE0": -107, "r²SCAN": -115, "PBEsol": -94.3, "PBEsol on the mesh": -94.5}, "axial_b_MHz": {"HSE06": 1.42, "DD-PBE0": 1.27, "r²SCAN": 1.43, "PBEsol": 1.59, "PBEsol on the mesh": 1.51}, "principal_values_in_HSE06_MHz": [-114, -113, -109], "axis_of_b_in_HSE06": "0.33 0.85 0.41", "quadrupole_coupling_eQVzz/h_MHz": {"HSE06": 9.31, "DD-PBE0": 9.32, "r²SCAN": 9.19, "PBEsol": 9.54, "PBEsol on the mesh": 9.37}, "η_in_HSE06": 0.91}, {"nucleus": "⁶⁹Ga", "count": 1, "place_Å": "-0.86 0.43 -2.63", "from_the_nearest_atom_with_the_most_spin_Å": 1.95, "neighbours": "4 N at 1.94 to 1.96 Å", "spin_on_each_atom": {"HSE06": -0.003, "DD-PBE0": -0.002, "r²SCAN": -0.005, "PBEsol": 0.0, "PBEsol on the mesh": 0.0}, "spin_in_its_sphere_in_HSE06": {"s": -0.006, "p": -0.011, "d": 0.011}, "isotropic_a_MHz": {"HSE06": -106, "DD-PBE0": -101, "r²SCAN": -110, "PBEsol": -89.9, "PBEsol on the mesh": -89.8}, "axial_b_MHz": {"HSE06": 3.48, "DD-PBE0": 3.45, "r²SCAN": 3.44, "PBEsol": 3.48, "PBEsol on the mesh": 3.48}, "principal_values_in_HSE06_MHz": [-111, -108, -99.1], "axis_of_b_in_HSE06": "0.74 0.45 -0.49", "quadrupole_coupling_eQVzz/h_MHz": {"HSE06": -9.2, "DD-PBE0": -9.15, "r²SCAN": -8.9, "PBEsol": -9.51, "PBEsol on the mesh": -9.42}, "η_in_HSE06": 0.77}, {"nucleus": "¹⁴N", "count": 1, "role": "the one with the most spin in HSE06", "place_Å": "-1.08 0.18 -0.71", "neighbours": "1 Be at 1.78 Å and 2 Ga at 1.94 to 1.95 Å", "spin_on_each_atom": {"HSE06": 0.821, "DD-PBE0": 0.797, "r²SCAN": 0.78, "PBEsol": 0.649, "PBEsol on the mesh": 0.658}, "spin_in_its_sphere_in_HSE06": {"s": 0.02, "p": 0.533}, "isotropic_a_MHz": {"HSE06": 26.8, "DD-PBE0": 24.3, "r²SCAN": 50.8, "PBEsol": 17.7, "PBEsol on the mesh": 17.9}, "core's_part_of_a_in_HSE06_MHz": -38.0, "axial_b_MHz": {"HSE06": 37.6, "DD-PBE0": 36.7, "r²SCAN": 36.3, "PBEsol": 29.6, "PBEsol on the mesh": 30.0}, "principal_values_in_HSE06_MHz": [102, -11.0, -10.5], "axis_of_b_in_HSE06": "0.81 0.50 0.31", "quadrupole_coupling_eQVzz/h_MHz": {"HSE06": 4.69, "DD-PBE0": 4.53, "r²SCAN": 4.34, "PBEsol": 3.26, "PBEsol on the mesh": 3.34}, "η_in_HSE06": 0.27}, {"nucleus": "⁶⁹Ga", "count": 1, "place_Å": "-2.43 -4.10 -0.04", "from_the_nearest_atom_with_the_most_spin_Å": 4.54, "neighbours": "4 N at 1.94 to 1.96 Å", "spin_on_each_atom": {"HSE06": 0.006, "DD-PBE0": 0.007, "r²SCAN": 0.007, "PBEsol": 0.008, "PBEsol on the mesh": 0.009}, "spin_in_its_sphere_in_HSE06": {"s": 0.001, "p": 0.005, "d": 0.001}, "isotropic_a_MHz": {"HSE06": 19.4, "DD-PBE0": 19.6, "r²SCAN": 19.8, "PBEsol": 17.9, "PBEsol on the mesh": 22.8}, "axial_b_MHz": {"HSE06": 4.04, "DD-PBE0": 4.4, "r²SCAN": 4.73, "PBEsol": 5.41, "PBEsol on the mesh": 5.28}, "principal_values_in_HSE06_MHz": [27.5, 15.4, 15.4], "axis_of_b_in_HSE06": "-0.08 0.93 -0.36", "quadrupole_coupling_eQVzz/h_MHz": {"HSE06": -8.09, "DD-PBE0": -7.76, "r²SCAN": -7.47, "PBEsol": -6.88, "PBEsol on the mesh": -7.05}, "η_in_HSE06": 0.58}, {"nucleus": "¹⁴N", "count": 1, "place_Å": "-2.37 -2.25 -0.64", "from_the_nearest_atom_with_the_most_spin_Å": 2.76, "neighbours": "1 Be at 1.83 Å and 3 Ga at 1.93 to 1.94 Å", "spin_on_each_atom": {"HSE06": 0.056, "DD-PBE0": 0.061, "r²SCAN": 0.066, "PBEsol": 0.081, "PBEsol on the mesh": 0.078}, "spin_in_its_sphere_in_HSE06": {"s": 0.005, "p": 0.04}, "isotropic_a_MHz": {"HSE06": 12.3, "DD-PBE0": 12.1, "r²SCAN": 13.8, "PBEsol": 11.7, "PBEsol on the mesh": 11.8}, "core's_part_of_a_in_HSE06_MHz": -2.76, "axial_b_MHz": {"HSE06": 3.01, "DD-PBE0": 3.26, "r²SCAN": 3.5, "PBEsol": 4.1, "PBEsol on the mesh": 3.93}, "principal_values_in_HSE06_MHz": [18.3, 9.34, 9.28], "axis_of_b_in_HSE06": "0.52 0.85 0.00", "quadrupole_coupling_eQVzz/h_MHz": {"HSE06": -0.79, "DD-PBE0": -0.77, "r²SCAN": -0.77, "PBEsol": -0.66, "PBEsol on the mesh": -0.69}, "η_in_HSE06": 0.22}, {"nucleus": "⁶⁹Ga", "count": 1, "place_Å": "-3.99 -1.38 -0.05", "from_the_nearest_atom_with_the_most_spin_Å": 3.38, "neighbours": "4 N at 1.93 to 1.97 Å", "spin_on_each_atom": {"HSE06": -0.002, "DD-PBE0": -0.002, "r²SCAN": -0.002, "PBEsol": -0.001, "PBEsol on the mesh": -0.001}, "spin_in_its_sphere_in_HSE06": {"s": -0.001, "p": -0.001}, "isotropic_a_MHz": {"HSE06": -10.2, "DD-PBE0": -10.8, "r²SCAN": -13.3, "PBEsol": -15.7, "PBEsol on the mesh": -15.5}, "axial_b_MHz": {"HSE06": 0.56, "DD-PBE0": 0.57, "r²SCAN": 0.62, "PBEsol": 0.57, "PBEsol on the mesh": 0.56}, "principal_values_in_HSE06_MHz": [-11.1, -10.6, -9.12], "axis_of_b_in_HSE06": "0.81 0.54 -0.23", "quadrupole_coupling_eQVzz/h_MHz": {"HSE06": -10.9, "DD-PBE0": -10.7, "r²SCAN": -10.5, "PBEsol": -10.0, "PBEsol on the mesh": -10.0}, "η_in_HSE06": 0.45}], "agreement_between_methods": {"about": "Each is against HSE06. The overlap is 1 − Σ|s − s′|/Σ(|s| + |s′|) over all atoms, and is 1 where their spins are the same. The counts and the mean are over the shells above that have a principal value of 5 MHz or more in HSE06, and the mean is of the changes' sizes, in the principal value whose axis lies nearest to that of HSE06's largest.", "DD-PBE0": {"overlap_of_the_atoms'_spins": 0.98, "shells_with_the_same_sign_of_a": "8 of 8", "same_strongest_shell": true, "mean_change_in_the_largest_principal_value_percent": 4}, "r²SCAN": {"overlap_of_the_atoms'_spins": 0.95, "shells_with_the_same_sign_of_a": "7 of 7", "same_strongest_shell": false, "mean_change_in_the_largest_principal_value_percent": 12}, "PBEsol": {"overlap_of_the_atoms'_spins": 0.83, "shells_with_the_same_sign_of_a": "8 of 8", "same_strongest_shell": true, "mean_change_in_the_largest_principal_value_percent": 20}}, "host_crystal": {"space_group": "P6_3mc", "primitive_cell_Å": ["3.1839 0.0000 0.0000", "-1.5920 2.7574 0.0000", "0.0000 0.0000 5.1846"], "supercell_matrix": [[3, -1, 1], [-2, -3, 2], [1, -2, -2]], "nearest_image_Å": 12.6}, "run_times": ["a rough start in PBEsol or PBEsol+U, an HSE06 relaxation, and the couplings in HSE06 and then in the three other methods, and in PBEsol on a mesh, in VASP (156 atoms): 17,101 s on 32 vCPUs (AMD EPYC)."]}